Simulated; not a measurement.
{"material": "amorphous Al₀.₅Si₀.₅O₀.₃₉N₀.₉₁ on GaN", "family": "amorphous insulators on GaN and silicon carbide", "design": {"channel": "GaN", "host": "Si", "guest": "Al", "share": 0.5, "nitrogen": 0.7}, "what": "one periodic stack of amorphous Al₀.₅Si₀.₅O₀.₃₉N₀.₉₁ and GaN(0001), with two interfaces", "formula": "Al31Ga120H18N181O26Si31", "method": "Quenched from the melt with the learned potential PET-MAD, and partly relaxed in r²SCAN with the channel's inner planes held. The barriers use this stack's line-up, HSE06 edges for the channel, and dielectric-dependent PBE0 edges for the vibrating glass. The channel is two mirrored halves, whose backs are capped with hydrogen and face each other across a gap.", "check_against_measurements": {"summary": "Barriers for holes were compared with 18 photoemission values from three groups, mostly of simple oxides on GaN. A change of insulator within one group's values was 0.63 eV off, against 1.03 eV for predicting no change, but among the metal oxides alone it was hardly better than predicting no change. Barriers for electrons failed the same check (1.6 eV off, no better than no change), and oxynitrides, the interface's own dipole and the other properties are unchecked.", "properties": {"barrier for holes": {"bar": "missed, with an error in a change of 0.63 eV, where 0.5 was allowed and predicting no change gives 1.03", "least_change_taken_as_resolved": "0.65 eV"}}, "failed": {"barrier for electrons": "an error in a change of 1.63 eV, against a bar of 0.50 and 1.60 for predicting no change"}}, "known_limit": "Against 12 measured cases on GaN and SiC, ten of this method's conduction edges were within about 0.8 eV, as often high as low. MgO's was about 3 eV too low, and that of an oxide of Al and Ti 1.5 eV too high. So a change in the barrier for electrons between insulators was no better than predicting none.", "caveats": ["By our own rule, a cell is partly crystallised if its cations' strongest Bragg peak is over half a perfect crystal's. Glassy ones have 0.15 to 0.4 of it, and some lie between.", "The hybrid's gaps of these glasses can miss those of real films by about 2 eV either way. Silica's is 9.9 eV against a measured 8.9 (Afanas'ev and Stesmans, 2000), and MgO's barriers on GaN are 2.3 eV for holes and 0.1 for electrons, against a measured 1.2 and 2.8 (Supardan and colleagues, 2019)."], "against_photoemission": "This very pair wasn't compared. In the check's Si₃N₄ on GaN, the barrier for holes is 0.53 eV above one group's measured value. Nitrogen moves the valence edge, and this design may miss by another amount.", "quench_ps": 13.8, "partly_crystallised": false, "strongest_bragg_peak_of_the_cations": 0.308, "barriers_ev": {"electrons": 2.24, "holes": -0.485}, "r2scan_gap_at_one_k_point_ev": 0.959, "largest_force_left_ev_angstrom": 0.112, "structure_from_learned_potential": {"lattice_angstrom": [[9.567, 5.524, 0.0], [-9.567, 5.524, 0.0], [0.0, 0.0, 47.51]], "sites_fractional": [["Ga", 0.0134, 0.5023, 0.5929], ["Ga", 0.1715, 0.8255, 0.5914], ["Ga", 0.0005, 0.9988, 0.5877], ["Ga", 0.1646, 0.3349, 0.5903], ["Ga", 0.3499, 0.6715, 0.5915], ["Ga", 0.3311, 0.1615, 0.5896], ["Ga", 0.5092, 0.4935, 0.5912], ["Ga", 0.674, 0.8391, 0.5884], ["Ga", 0.5034, 0.0025, 0.5913], ["Ga", 0.6663, 0.3396, 0.5884], ["Ga", 0.8375, 0.6709, 0.5901], ["Ga", 0.8344, 0.1745, 0.5939], ["N", 0.1769, 0.6635, 0.5768], ["N", 0.3338, 0.9962, 0.5775], ["N", 0.1689, 0.17, 0.577], ["N", 0.34, 0.4965, 0.579], ["N", 0.5077, 0.841, 0.5763], ["N", 0.4963, 0.3256, 0.5751], ["N", 0.6685, 0.6643, 0.5764], ["N", 0.837, 0.01, 0.5762], ["N", 0.667, 0.171, 0.5779], ["N", 0.8408, 0.5024, 0.5792], ["N", 0.0063, 0.831, 0.5763], ["N", 0.001, 0.3347, 0.5771], ["Ga", 0.1679, 0.666, 0.5362], ["Ga", 0.3333, 0.9989, 0.5361], ["Ga", 0.1672, 0.1677, 0.5356], ["Ga", 0.3342, 0.4996, 0.5366], ["Ga", 0.5005, 0.8344, 0.5356], ["Ga", 0.4992, 0.3324, 0.5348], ["Ga", 0.6666, 0.666, 0.5356], ["Ga", 0.8336, 0.0022, 0.5357], ["Ga", 0.6669, 0.1663, 0.5362], ["Ga", 0.8354, 0.5008, 0.5363], ["Ga", 0.0012, 0.8327, 0.5355], ["Ga", 0.9994, 0.3332, 0.5362], ["N", 0.0, 0.5, 0.5224], ["N", 0.1667, 0.8333, 0.5224], ["N", 0.0, 0.0, 0.5224], ["N", 0.1667, 0.3333, 0.5224], ["N", 0.3333, 0.6667, 0.5224], ["N", 0.3333, 0.1667, 0.5224], ["N", 0.5, 0.5, 0.5224], ["N", 0.6667, 0.8333, 0.5224], ["N", 0.5, 0.0, 0.5224], ["N", 0.6667, 0.3333, 0.5224], ["N", 0.8333, 0.6667, 0.5224], ["N", 0.8333, 0.1667, 0.5224], ["Ga", 0.0, 0.5, 0.4812], ["Ga", 0.1667, 0.8333, 0.4812], ["Ga", 0.0, 0.0, 0.4812], ["Ga", 0.1667, 0.3333, 0.4812], ["Ga", 0.3333, 0.6667, 0.4812], ["Ga", 0.3333, 0.1667, 0.4812], ["Ga", 0.5, 0.5, 0.4812], ["Ga", 0.6667, 0.8333, 0.4812], ["Ga", 0.5, 0.0, 0.4812], ["Ga", 0.6667, 0.3333, 0.4812], ["Ga", 0.8333, 0.6667, 0.4812], ["Ga", 0.8333, 0.1667, 0.4812], ["N", 0.1667, 0.6667, 0.4678], ["N", 0.3333, 1.0, 0.4678], ["N", 0.1667, 0.1667, 0.4678], ["N", 0.3333, 0.5, 0.4678], ["N", 0.5, 0.8333, 0.4678], ["N", 0.5, 0.3333, 0.4678], ["N", 0.6667, 0.6667, 0.4678], ["N", 0.8333, 1.0, 0.4678], ["N", 0.6667, 0.1667, 0.4678], ["N", 0.8333, 0.5, 0.4678], ["N", 0.0, 0.8333, 0.4678], ["N", 1.0, 0.3333, 0.4678], ["Ga", 0.1667, 0.6667, 0.4266], ["Ga", 0.3333, 1.0, 0.4266], ["Ga", 0.1667, 0.1667, 0.4266], ["Ga", 0.3333, 0.5, 0.4266], ["Ga", 0.5, 0.8333, 0.4266], ["Ga", 0.5, 0.3333, 0.4266], ["Ga", 0.6667, 0.6667, 0.4266], ["Ga", 0.8333, 1.0, 0.4266], ["Ga", 0.6667, 0.1667, 0.4266], ["Ga", 0.8333, 0.5, 0.4266], ["Ga", 0.0, 0.8333, 0.4266], ["Ga", 1.0, 0.3333, 0.4266], ["N", 0.0, 0.5, 0.4131], ["N", 0.1667, 0.8333, 0.4131], ["N", 0.0, 0.0, 0.4131], ["N", 0.1667, 0.3333, 0.4131], ["N", 0.3333, 0.6667, 0.4131], ["N", 0.3333, 0.1667, 0.4131], ["N", 0.5, 0.5, 0.4131], ["N", 0.6667, 0.8333, 0.4131], ["N", 0.5, 0.0, 0.4131], ["N", 0.6667, 0.3333, 0.4131], ["N", 0.8333, 0.6667, 0.4131], ["N", 0.8333, 0.1667, 0.4131], ["Ga", 0.0, 0.5, 0.3719], ["Ga", 0.1667, 0.8333, 0.3719], ["Ga", 0.0, 0.0, 0.3719], ["Ga", 0.1667, 0.3333, 0.3719], ["Ga", 0.3333, 0.6667, 0.3719], ["Ga", 0.3333, 0.1667, 0.3719], ["Ga", 0.5, 0.5, 0.3719], ["Ga", 0.6667, 0.8333, 0.3719], ["Ga", 0.5, 0.0, 0.3719], ["Ga", 0.6667, 0.3333, 0.3719], ["Ga", 0.8333, 0.6667, 0.3719], ["Ga", 0.8333, 0.1667, 0.3719], ["N", 0.1667, 0.6667, 0.3584], ["N", 0.3333, 1.0, 0.3584], ["N", 0.1667, 0.1667, 0.3584], ["N", 0.3333, 0.5, 0.3584], ["N", 0.5, 0.8333, 0.3584], ["N", 0.5, 0.3333, 0.3584], ["N", 0.6667, 0.6667, 0.3584], ["N", 0.8333, 1.0, 0.3584], ["N", 0.6667, 0.1667, 0.3584], ["N", 0.8333, 0.5, 0.3584], ["N", 0.0, 0.8333, 0.3584], ["N", 1.0, 0.3333, 0.3584], ["H", 0.3333, 1.0, 0.337], ["H", 0.1667, 0.1667, 0.337], ["H", 0.3333, 0.5, 0.337], ["H", 0.5, 0.8333, 0.337], ["H", 0.6667, 0.6667, 0.337], ["H", 0.6667, 0.1667, 0.337], ["H", 0.8333, 0.5, 0.337], ["H", 0.0, 0.8333, 0.337], ["H", 1.0, 0.3333, 0.337], ["Ga", 0.0028, 0.5009, 0.9954], ["Ga", 0.1675, 0.8368, 0.9969], ["Ga", 0.0037, 0.0047, 0.0021], ["Ga", 0.1625, 0.332, 0.9998], ["Ga", 0.3349, 0.6688, 0.0009], ["Ga", 0.3359, 0.1734, 0.9997], ["Ga", 0.5018, 0.5018, 0.0054], ["Ga", 0.6717, 0.8418, 0.0055], ["Ga", 0.4973, 0.9984, 0.9973], ["Ga", 0.6617, 0.3299, 0.9974], ["Ga", 0.8324, 0.6688, 0.0013], ["Ga", 0.8319, 0.1727, 0.0009], ["N", 0.1646, 0.6694, 0.0119], ["N", 0.3333, 0.0027, 0.0116], ["N", 0.1685, 0.1698, 0.0142], ["N", 0.3304, 0.4976, 0.014], ["N", 0.5002, 0.8369, 0.0145], ["N", 0.5018, 0.3331, 0.0152], ["N", 0.67, 0.6727, 0.0154], ["N", 0.84, 0.0096, 0.015], ["N", 0.662, 0.1647, 0.0128], ["N", 0.8332, 0.4992, 0.0105], ["N", 0.001, 0.8347, 0.0132], ["N", 0.9995, 0.3371, 0.0136], ["Ga", 0.1651, 0.6666, 0.0535], ["Ga", 0.3335, 0.0001, 0.0536], ["Ga", 0.1678, 0.1679, 0.055], ["Ga", 0.3317, 0.4993, 0.0552], ["Ga", 0.4988, 0.8343, 0.0553], ["Ga", 0.5005, 0.3316, 0.0554], ["Ga", 0.6679, 0.6674, 0.0562], ["Ga", 0.8354, 0.0026, 0.0558], ["Ga", 0.6653, 0.1661, 0.0541], ["Ga", 0.8336, 0.4985, 0.0533], ["Ga", 0.0012, 0.8336, 0.0546], ["Ga", 0.0002, 0.3345, 0.0545], ["N", 0.0, 0.5, 0.0681], ["N", 0.1667, 0.8333, 0.0681], ["N", 0.0, 0.0, 0.0681], ["N", 0.1667, 0.3333, 0.0681], ["N", 0.3333, 0.6667, 0.0681], ["N", 0.3333, 0.1667, 0.0681], ["N", 0.5, 0.5, 0.0681], ["N", 0.6667, 0.8333, 0.0681], ["N", 0.5, 0.0, 0.0681], ["N", 0.6667, 0.3333, 0.0681], ["N", 0.8333, 0.6667, 0.0681], ["N", 0.8333, 0.1667, 0.0681], ["Ga", 0.0, 0.5, 0.1093], ["Ga", 0.1667, 0.8333, 0.1093], ["Ga", 0.0, 0.0, 0.1093], ["Ga", 0.1667, 0.3333, 0.1093], ["Ga", 0.3333, 0.6667, 0.1093], ["Ga", 0.3333, 0.1667, 0.1093], ["Ga", 0.5, 0.5, 0.1093], ["Ga", 0.6667, 0.8333, 0.1093], ["Ga", 0.5, 0.0, 0.1093], ["Ga", 0.6667, 0.3333, 0.1093], ["Ga", 0.8333, 0.6667, 0.1093], ["Ga", 0.8333, 0.1667, 0.1093], ["N", 0.1667, 0.6667, 0.1228], ["N", 0.3333, 1.0, 0.1228], ["N", 0.1667, 0.1667, 0.1228], ["N", 0.3333, 0.5, 0.1228], ["N", 0.5, 0.8333, 0.1228], ["N", 0.5, 0.3333, 0.1228], ["N", 0.6667, 0.6667, 0.1228], ["N", 0.8333, 1.0, 0.1228], ["N", 0.6667, 0.1667, 0.1228], ["N", 0.8333, 0.5, 0.1228], ["N", 0.0, 0.8333, 0.1228], ["N", 1.0, 0.3333, 0.1228], ["Ga", 0.1667, 0.6667, 0.164], ["Ga", 0.3333, 1.0, 0.164], ["Ga", 0.1667, 0.1667, 0.164], ["Ga", 0.3333, 0.5, 0.164], ["Ga", 0.5, 0.8333, 0.164], ["Ga", 0.5, 0.3333, 0.164], ["Ga", 0.6667, 0.6667, 0.164], ["Ga", 0.8333, 1.0, 0.164], ["Ga", 0.6667, 0.1667, 0.164], ["Ga", 0.8333, 0.5, 0.164], ["Ga", 0.0, 0.8333, 0.164], ["Ga", 1.0, 0.3333, 0.164], ["N", 0.0, 0.5, 0.1775], ["N", 0.1667, 0.8333, 0.1775], ["N", 0.0, 0.0, 0.1775], ["N", 0.1667, 0.3333, 0.1775], ["N", 0.3333, 0.6667, 0.1775], ["N", 0.3333, 0.1667, 0.1775], ["N", 0.5, 0.5, 0.1775], ["N", 0.6667, 0.8333, 0.1775], ["N", 0.5, 0.0, 0.1775], ["N", 0.6667, 0.3333, 0.1775], ["N", 0.8333, 0.6667, 0.1775], ["N", 0.8333, 0.1667, 0.1775], ["Ga", 0.0, 0.5, 0.2187], ["Ga", 0.1667, 0.8333, 0.2187], ["Ga", 0.0, 0.0, 0.2187], ["Ga", 0.1667, 0.3333, 0.2187], ["Ga", 0.3333, 0.6667, 0.2187], ["Ga", 0.3333, 0.1667, 0.2187], ["Ga", 0.5, 0.5, 0.2187], ["Ga", 0.6667, 0.8333, 0.2187], ["Ga", 0.5, 0.0, 0.2187], ["Ga", 0.6667, 0.3333, 0.2187], ["Ga", 0.8333, 0.6667, 0.2187], ["Ga", 0.8333, 0.1667, 0.2187], ["N", 0.1667, 0.6667, 0.2321], ["N", 0.3333, 1.0, 0.2321], ["N", 0.1667, 0.1667, 0.2321], ["N", 0.3333, 0.5, 0.2321], ["N", 0.5, 0.8333, 0.2321], ["N", 0.5, 0.3333, 0.2321], ["N", 0.6667, 0.6667, 0.2321], ["N", 0.8333, 1.0, 0.2321], ["N", 0.6667, 0.1667, 0.2321], ["N", 0.8333, 0.5, 0.2321], ["N", 0.0, 0.8333, 0.2321], ["N", 1.0, 0.3333, 0.2321], ["H", 0.3333, 1.0, 0.2536], ["H", 0.1667, 0.1667, 0.2536], ["H", 0.3333, 0.5, 0.2536], ["H", 0.5, 0.8333, 0.2536], ["H", 0.6667, 0.6667, 0.2536], ["H", 0.6667, 0.1667, 0.2536], ["H", 0.8333, 0.5, 0.2536], ["H", 0.0, 0.8333, 0.2536], ["H", 1.0, 0.3333, 0.2536], ["N", 0.7817, 0.8232, 0.8746], ["N", 0.361, 0.2898, 0.7626], ["N", 0.7454, 0.545, 0.6804], ["N", 0.1513, 0.8558, 0.9562], ["Si", 0.4405, 0.2442, 0.7382], ["N", 0.3316, 0.2218, 0.9604], ["O", 0.1128, 0.3003, 0.6315], ["N", 0.026, 0.4749, 0.9559], ["O", 0.1629, 0.1391, 0.9147], ["N", 0.9983, 0.3418, 0.684], ["N", 0.5769, 0.4391, 0.6263], ["Al", 0.1374, 0.1508, 0.6402], ["Si", 0.0939, 0.6959, 0.742], ["N", 0.8316, 0.2172, 0.7418], ["N", 0.5469, 0.3915, 0.718], ["Si", 0.2163, 0.9606, 0.7071], ["O", 0.3843, 0.9011, 0.7844], ["Al", 0.2057, 0.296, 0.7478], ["Si", 0.0131, 0.7577, 0.8337], ["Si", 0.355, 0.2687, 0.7975], ["N", 0.8233, 0.1709, 0.9591], ["O", 0.6824, 0.144, 0.7922], ["N", 0.212, 0.3403, 0.8707], ["Si", 0.9985, 0.851, 0.9479], ["Si", 0.4993, 0.3448, 0.9496], ["Al", 0.6427, 0.1529, 0.942], ["N", 0.8263, 0.2299, 0.6321], ["Al", 0.385, 0.4051, 0.8523], ["Si", 0.2577, 0.243, 0.6953], ["Si", 0.1172, 0.4029, 0.8872], ["N", 0.7553, 0.4089, 0.7727], ["N", 0.5701, 0.8442, 0.6773], ["Al", 0.0524, 0.4638, 0.7707], ["Al", 0.4953, 0.0854, 0.7933], ["N", 0.4926, 0.9732, 0.9553], ["O", 0.5008, 0.0316, 0.6315], ["Si", 0.2386, 0.7618, 0.8001], ["Si", 0.4634, 0.2937, 0.6467], ["O", 0.8734, 0.9811, 0.7769], ["O", 0.1141, 0.1436, 0.6774], ["Si", 0.5376, 0.2273, 0.843], ["Al", 0.6569, 0.1556, 0.6526], ["O", 0.046, 0.1429, 0.7324], ["O", 0.0889, 0.5388, 0.732], ["N", 0.2847, 0.641, 0.6866], ["N", 0.3571, 0.6668, 0.962], ["N", 0.5277, 0.4498, 0.9197], ["Si", 0.8883, 0.5716, 0.7003], ["N", 0.5067, 0.3337, 0.8639], ["Si", 0.524, 0.0034, 0.8835], ["N", 0.7846, 0.9472, 0.7166], ["Al", 0.159, 0.4756, 0.7036], ["N", 0.1865, 0.8061, 0.6318], ["O", 0.7135, 0.3049, 0.836], ["Si", 0.8536, 0.8598, 0.6392], ["Al", 0.3225, 0.9836, 0.6441], ["Al", 0.3176, 0.9139, 0.9359], ["Si", 0.4383, 0.7462, 0.7022], ["N", 0.5211, 0.1463, 0.7526], ["Si", 0.8791, 0.7552, 0.8856], ["Al", 0.9332, 0.5634, 0.8709], ["N", 0.0208, 0.7636, 0.8699], ["N", 0.0505, 0.5176, 0.6342], ["Al", 0.6643, 0.625, 0.9419], ["N", 0.1813, 0.4115, 0.7704], ["Al", 0.4346, 0.5559, 0.9073], ["Si", 0.5993, 0.4692, 0.8855], ["N", 0.3163, 0.1546, 0.6312], ["O", 0.6886, 0.8736, 0.9664], ["Si", 0.9875, 0.3429, 0.647], ["Al", 0.291, 0.5012, 0.7993], ["Al", 0.8382, 0.0136, 0.9499], ["N", 0.9342, 0.5834, 0.8301], ["Si", 0.8176, 0.15, 0.8915], ["O", 0.7959, 0.9995, 0.9133], ["O", 0.839, 0.7131, 0.9609], ["N", 0.7768, 0.5685, 0.8887], ["Al", 0.4081, 0.9414, 0.7454], ["Al", 0.2828, 0.9515, 0.8632], ["Si", 0.6877, 0.5745, 0.6496], ["Al", 0.2081, 0.5236, 0.9473], ["N", 0.2276, 0.8585, 0.7332], ["N", 0.5058, 0.8898, 0.7242], ["Al", 0.8744, 0.0696, 0.7472], ["Si", 0.6531, 0.9766, 0.7028], ["N", 0.1058, 0.6643, 0.7768], ["Si", 0.7104, 0.2424, 0.761], ["Al", 0.689, 0.7734, 0.6939], ["Si", 0.5469, 0.7469, 0.6467], ["Al", 0.8201, 0.4337, 0.8087], ["N", 0.9993, 0.9919, 0.6268], ["O", 0.5065, 0.5533, 0.8742], ["O", 0.0558, 0.9145, 0.7044], ["N", 0.9511, 0.3704, 0.807], ["N", 0.008, 0.0124, 0.96], ["Al", 0.811, 0.2114, 0.8248], ["Si", 0.1428, 0.0027, 0.8225], ["Al", 0.465, 0.4932, 0.6996], ["N", 0.0498, 0.4878, 0.8697], ["Si", 0.8283, 0.8462, 0.7964], ["O", 0.2532, 0.5138, 0.9112], ["Si", 0.6756, 0.8437, 0.8972], ["N", 0.7985, 0.3925, 0.7076], ["Si", 0.6492, 0.3737, 0.693], ["N", 0.1326, 0.3094, 0.9575], ["N", 0.8262, 0.1174, 0.8559], ["Al", 0.5181, 0.8126, 0.9504], ["N", 0.8471, 0.6926, 0.632], ["N", 0.2697, 0.3854, 0.7119], ["N", 0.6965, 0.8364, 0.6273], ["N", 0.5801, 0.6263, 0.6652], ["N", 0.6157, 0.2921, 0.9579], ["N", 0.9259, 0.6539, 0.7321], ["O", 0.5575, 0.5018, 0.9683], ["N", 0.459, 0.2079, 0.8111], ["N", 0.3929, 0.6893, 0.63], ["Si", 0.8465, 0.2702, 0.705], ["Al", 0.1702, 0.1651, 0.8792], ["Si", 0.1681, 0.1764, 0.9472], ["N", 0.4821, 0.0588, 0.8527], ["N", 0.6643, 0.1404, 0.9032], ["O", 0.8504, 0.8674, 0.6736], ["N", 0.2542, 0.6311, 0.8168], ["Si", 0.9751, 0.3085, 0.945], ["N", 0.973, 0.2789, 0.9085], ["Al", 0.2396, 0.6654, 0.6491], ["N", 0.1974, 0.0576, 0.8559], ["N", 0.1958, 0.8588, 0.825], ["N", 0.5829, 0.7226, 0.9232], ["O", 0.1925, 0.1264, 0.8003], ["Al", 0.7933, 0.5792, 0.7592], ["O", 0.7084, 0.8434, 0.8167], ["N", 0.9713, 0.8715, 0.8175], ["Al", 0.0733, 0.5148, 0.8312], ["N", 0.5723, 0.2585, 0.6656], ["O", 0.9413, 0.8304, 0.9164], ["Al", 0.0086, 0.6728, 0.6444], ["O", 0.0221, 0.65, 0.6802], ["N", 0.3042, 0.1419, 0.7148], ["O", 0.3791, 0.3405, 0.6703], ["O", 0.7766, 0.6967, 0.7803], ["Al", 0.9703, 0.0073, 0.7011], ["O", 0.3015, 0.9584, 0.6797], ["N", 0.7134, 0.1313, 0.688], ["O", 0.5218, 0.6599, 0.7158], ["N", 0.579, 0.8838, 0.8761], ["N", 0.3718, 0.4111, 0.8152], ["Al", 0.726, 0.9182, 0.849], ["N", 0.3556, 0.932, 0.8988]]}, "structure_after_r2scan": {"lattice_angstrom": [[9.567, 5.524, 0.0], [-9.567, 5.524, 0.0], [0.0, 0.0, 47.51]], "sites_fractional": [["Ga", 0.0131, 0.503, 0.5931], ["Ga", 0.1707, 0.8257, 0.5915], ["Ga", 0.9997, 0.9992, 0.5879], ["Ga", 0.1635, 0.3348, 0.5904], ["Ga", 0.3491, 0.6719, 0.5917], ["Ga", 0.3305, 0.1621, 0.5897], ["Ga", 0.5087, 0.4935, 0.5913], ["Ga", 0.673, 0.8394, 0.5886], ["Ga", 0.5031, 0.0032, 0.5913], ["Ga", 0.666, 0.3402, 0.589], ["Ga", 0.8368, 0.6717, 0.5902], ["Ga", 0.8337, 0.1757, 0.594], ["N", 0.1765, 0.664, 0.5769], ["N", 0.3334, 0.9969, 0.5775], ["N", 0.1683, 0.1703, 0.5769], ["N", 0.3393, 0.4966, 0.579], ["N", 0.5071, 0.8413, 0.5764], ["N", 0.4962, 0.3257, 0.5751], ["N", 0.6678, 0.6644, 0.5764], ["N", 0.8365, 0.0105, 0.5763], ["N", 0.6665, 0.1717, 0.5779], ["N", 0.8402, 0.5031, 0.5791], ["N", 0.0057, 0.8317, 0.5763], ["N", 0.0009, 0.3357, 0.5771], ["Ga", 0.1678, 0.6661, 0.5364], ["Ga", 0.3332, 0.999, 0.5363], ["Ga", 0.1672, 0.1679, 0.5358], ["Ga", 0.3342, 0.4996, 0.5369], ["Ga", 0.5005, 0.8345, 0.5358], ["Ga", 0.4991, 0.3323, 0.535], ["Ga", 0.6666, 0.666, 0.5357], ["Ga", 0.8335, 0.0024, 0.5359], ["Ga", 0.6668, 0.1665, 0.5365], ["Ga", 0.8353, 0.5008, 0.5366], ["Ga", 0.0012, 0.8327, 0.5357], ["Ga", 0.9994, 0.3334, 0.5364], ["N", 0.0, 0.5, 0.5224], ["N", 0.1667, 0.8333, 0.5224], ["N", 0.0, 0.0, 0.5224], ["N", 0.1667, 0.3333, 0.5224], ["N", 0.3333, 0.6667, 0.5224], ["N", 0.3333, 0.1667, 0.5224], ["N", 0.5, 0.5, 0.5224], ["N", 0.6667, 0.8333, 0.5224], ["N", 0.5, 0.0, 0.5224], ["N", 0.6667, 0.3333, 0.5224], ["N", 0.8333, 0.6667, 0.5224], ["N", 0.8333, 0.1667, 0.5224], ["Ga", 0.0, 0.5, 0.4812], ["Ga", 0.1667, 0.8333, 0.4812], ["Ga", 0.0, 0.0, 0.4812], ["Ga", 0.1667, 0.3333, 0.4812], ["Ga", 0.3333, 0.6667, 0.4812], ["Ga", 0.3333, 0.1667, 0.4812], ["Ga", 0.5, 0.5, 0.4812], ["Ga", 0.6667, 0.8333, 0.4812], ["Ga", 0.5, 0.0, 0.4812], ["Ga", 0.6667, 0.3333, 0.4812], ["Ga", 0.8333, 0.6667, 0.4812], ["Ga", 0.8333, 0.1667, 0.4812], ["N", 0.1667, 0.6667, 0.4678], ["N", 0.3333, 1.0, 0.4678], ["N", 0.1667, 0.1667, 0.4678], ["N", 0.3333, 0.5, 0.4678], ["N", 0.5, 0.8333, 0.4678], ["N", 0.5, 0.3333, 0.4678], ["N", 0.6667, 0.6667, 0.4678], ["N", 0.8333, 1.0, 0.4678], ["N", 0.6667, 0.1667, 0.4678], ["N", 0.8333, 0.5, 0.4678], ["N", 0.0, 0.8333, 0.4678], ["N", 1.0, 0.3333, 0.4678], ["Ga", 0.1667, 0.6667, 0.4266], ["Ga", 0.3333, 1.0, 0.4266], ["Ga", 0.1667, 0.1667, 0.4266], ["Ga", 0.3333, 0.5, 0.4266], ["Ga", 0.5, 0.8333, 0.4266], ["Ga", 0.5, 0.3333, 0.4266], ["Ga", 0.6667, 0.6667, 0.4266], ["Ga", 0.8333, 1.0, 0.4266], ["Ga", 0.6667, 0.1667, 0.4266], ["Ga", 0.8333, 0.5, 0.4266], ["Ga", 0.0, 0.8333, 0.4266], ["Ga", 1.0, 0.3333, 0.4266], ["N", 0.0, 0.5, 0.4131], ["N", 0.1667, 0.8333, 0.4131], ["N", 0.0, 0.0, 0.4131], ["N", 0.1667, 0.3333, 0.4131], ["N", 0.3333, 0.6667, 0.4131], ["N", 0.3333, 0.1667, 0.4131], ["N", 0.5, 0.5, 0.4131], ["N", 0.6667, 0.8333, 0.4131], ["N", 0.5, 0.0, 0.4131], ["N", 0.6667, 0.3333, 0.4131], ["N", 0.8333, 0.6667, 0.4131], ["N", 0.8333, 0.1667, 0.4131], ["Ga", 0.0, 0.5, 0.3719], ["Ga", 0.1667, 0.8333, 0.3719], ["Ga", 0.0, 0.0, 0.3719], ["Ga", 0.1667, 0.3333, 0.3719], ["Ga", 0.3333, 0.6667, 0.3719], ["Ga", 0.3333, 0.1667, 0.3719], ["Ga", 0.5, 0.5, 0.3719], ["Ga", 0.6667, 0.8333, 0.3719], ["Ga", 0.5, 0.0, 0.3719], ["Ga", 0.6667, 0.3333, 0.3719], ["Ga", 0.8333, 0.6667, 0.3719], ["Ga", 0.8333, 0.1667, 0.3719], ["N", 0.1667, 0.6667, 0.3584], ["N", 0.3333, 1.0, 0.3584], ["N", 0.1667, 0.1667, 0.3584], ["N", 0.3333, 0.5, 0.3584], ["N", 0.5, 0.8333, 0.3584], ["N", 0.5, 0.3333, 0.3584], ["N", 0.6667, 0.6667, 0.3584], ["N", 0.8333, 1.0, 0.3584], ["N", 0.6667, 0.1667, 0.3584], ["N", 0.8333, 0.5, 0.3584], ["N", 0.0, 0.8333, 0.3584], ["N", 1.0, 0.3333, 0.3584], ["H", 0.3333, 1.0, 0.337], ["H", 0.1667, 0.1667, 0.337], ["H", 0.3333, 0.5, 0.337], ["H", 0.5, 0.8333, 0.337], ["H", 0.6667, 0.6667, 0.337], ["H", 0.6667, 0.1667, 0.337], ["H", 0.8333, 0.5, 0.337], ["H", 0.0, 0.8333, 0.337], ["H", 1.0, 0.3333, 0.337], ["Ga", 0.0004, 0.4983, 0.9955], ["Ga", 0.1634, 0.834, 0.9969], ["Ga", 0.0001, 0.0016, 0.002], ["Ga", 0.1589, 0.3287, 0.9997], ["Ga", 0.3321, 0.666, 0.0009], ["Ga", 0.3326, 0.1708, 0.9996], ["Ga", 0.4986, 0.499, 0.005], ["Ga", 0.6685, 0.8387, 0.0052], ["Ga", 0.494, 0.9951, 0.9972], ["Ga", 0.658, 0.3267, 0.9972], ["Ga", 0.829, 0.6659, 0.0012], ["Ga", 0.8289, 0.1701, 0.0007], ["N", 0.162, 0.6672, 0.012], ["N", 0.3303, 0.0001, 0.0116], ["N", 0.1652, 0.167, 0.0142], ["N", 0.3273, 0.4944, 0.014], ["N", 0.4977, 0.8345, 0.0146], ["N", 0.4989, 0.3307, 0.0152], ["N", 0.6667, 0.6698, 0.0153], ["N", 0.8368, 0.0068, 0.0149], ["N", 0.6594, 0.1623, 0.0128], ["N", 0.8302, 0.4967, 0.0105], ["N", 0.9976, 0.8321, 0.0134], ["N", 0.9966, 0.3343, 0.0138], ["Ga", 0.1647, 0.6665, 0.0535], ["Ga", 0.3332, 0.9998, 0.0534], ["Ga", 0.1675, 0.1677, 0.0549], ["Ga", 0.3314, 0.4989, 0.055], ["Ga", 0.4986, 0.8342, 0.0552], ["Ga", 0.5002, 0.3315, 0.0553], ["Ga", 0.6675, 0.6671, 0.056], ["Ga", 0.8351, 0.0025, 0.0556], ["Ga", 0.6649, 0.1658, 0.054], ["Ga", 0.8333, 0.4983, 0.0532], ["Ga", 0.0008, 0.8332, 0.0546], ["Ga", 0.9999, 0.3341, 0.0544], ["N", 0.0, 0.5, 0.0681], ["N", 0.1667, 0.8333, 0.0681], ["N", 0.0, 0.0, 0.0681], ["N", 0.1667, 0.3333, 0.0681], ["N", 0.3333, 0.6667, 0.0681], ["N", 0.3333, 0.1667, 0.0681], ["N", 0.5, 0.5, 0.0681], ["N", 0.6667, 0.8333, 0.0681], ["N", 0.5, 0.0, 0.0681], ["N", 0.6667, 0.3333, 0.0681], ["N", 0.8333, 0.6667, 0.0681], ["N", 0.8333, 0.1667, 0.0681], ["Ga", 0.0, 0.5, 0.1093], ["Ga", 0.1667, 0.8333, 0.1093], ["Ga", 0.0, 0.0, 0.1093], ["Ga", 0.1667, 0.3333, 0.1093], ["Ga", 0.3333, 0.6667, 0.1093], ["Ga", 0.3333, 0.1667, 0.1093], ["Ga", 0.5, 0.5, 0.1093], ["Ga", 0.6667, 0.8333, 0.1093], ["Ga", 0.5, 0.0, 0.1093], ["Ga", 0.6667, 0.3333, 0.1093], ["Ga", 0.8333, 0.6667, 0.1093], ["Ga", 0.8333, 0.1667, 0.1093], ["N", 0.1667, 0.6667, 0.1228], ["N", 0.3333, 1.0, 0.1228], ["N", 0.1667, 0.1667, 0.1228], ["N", 0.3333, 0.5, 0.1228], ["N", 0.5, 0.8333, 0.1228], ["N", 0.5, 0.3333, 0.1228], ["N", 0.6667, 0.6667, 0.1228], ["N", 0.8333, 1.0, 0.1228], ["N", 0.6667, 0.1667, 0.1228], ["N", 0.8333, 0.5, 0.1228], ["N", 0.0, 0.8333, 0.1228], ["N", 1.0, 0.3333, 0.1228], ["Ga", 0.1667, 0.6667, 0.164], ["Ga", 0.3333, 1.0, 0.164], ["Ga", 0.1667, 0.1667, 0.164], ["Ga", 0.3333, 0.5, 0.164], ["Ga", 0.5, 0.8333, 0.164], ["Ga", 0.5, 0.3333, 0.164], ["Ga", 0.6667, 0.6667, 0.164], ["Ga", 0.8333, 1.0, 0.164], ["Ga", 0.6667, 0.1667, 0.164], ["Ga", 0.8333, 0.5, 0.164], ["Ga", 0.0, 0.8333, 0.164], ["Ga", 1.0, 0.3333, 0.164], ["N", 0.0, 0.5, 0.1775], ["N", 0.1667, 0.8333, 0.1775], ["N", 0.0, 0.0, 0.1775], ["N", 0.1667, 0.3333, 0.1775], ["N", 0.3333, 0.6667, 0.1775], ["N", 0.3333, 0.1667, 0.1775], ["N", 0.5, 0.5, 0.1775], ["N", 0.6667, 0.8333, 0.1775], ["N", 0.5, 0.0, 0.1775], ["N", 0.6667, 0.3333, 0.1775], ["N", 0.8333, 0.6667, 0.1775], ["N", 0.8333, 0.1667, 0.1775], ["Ga", 0.0, 0.5, 0.2187], ["Ga", 0.1667, 0.8333, 0.2187], ["Ga", 0.0, 0.0, 0.2187], ["Ga", 0.1667, 0.3333, 0.2187], ["Ga", 0.3333, 0.6667, 0.2187], ["Ga", 0.3333, 0.1667, 0.2187], ["Ga", 0.5, 0.5, 0.2187], ["Ga", 0.6667, 0.8333, 0.2187], ["Ga", 0.5, 0.0, 0.2187], ["Ga", 0.6667, 0.3333, 0.2187], ["Ga", 0.8333, 0.6667, 0.2187], ["Ga", 0.8333, 0.1667, 0.2187], ["N", 0.1667, 0.6667, 0.2321], ["N", 0.3333, 1.0, 0.2321], ["N", 0.1667, 0.1667, 0.2321], ["N", 0.3333, 0.5, 0.2321], ["N", 0.5, 0.8333, 0.2321], ["N", 0.5, 0.3333, 0.2321], ["N", 0.6667, 0.6667, 0.2321], ["N", 0.8333, 1.0, 0.2321], ["N", 0.6667, 0.1667, 0.2321], ["N", 0.8333, 0.5, 0.2321], ["N", 0.0, 0.8333, 0.2321], ["N", 1.0, 0.3333, 0.2321], ["H", 0.3333, 1.0, 0.2536], ["H", 0.1667, 0.1667, 0.2536], ["H", 0.3333, 0.5, 0.2536], ["H", 0.5, 0.8333, 0.2536], ["H", 0.6667, 0.6667, 0.2536], ["H", 0.6667, 0.1667, 0.2536], ["H", 0.8333, 0.5, 0.2536], ["H", 0.0, 0.8333, 0.2536], ["H", 1.0, 0.3333, 0.2536], ["N", 0.775, 0.8177, 0.8745], ["N", 0.3538, 0.2817, 0.7625], ["N", 0.7462, 0.544, 0.6799], ["N", 0.1458, 0.8509, 0.9563], ["Si", 0.4377, 0.2429, 0.738], ["N", 0.327, 0.2172, 0.9604], ["O", 0.1107, 0.3002, 0.6312], ["N", 0.0232, 0.4705, 0.9563], ["O", 0.1571, 0.1357, 0.9149], ["N", 0.9972, 0.343, 0.684], ["N", 0.5746, 0.4389, 0.6263], ["Al", 0.1352, 0.1515, 0.6407], ["Si", 0.0915, 0.6975, 0.7422], ["N", 0.8287, 0.2147, 0.7416], ["N", 0.5446, 0.3915, 0.718], ["Si", 0.2162, 0.9606, 0.7069], ["O", 0.3809, 0.9003, 0.7847], ["Al", 0.203, 0.2961, 0.7482], ["Si", 0.0086, 0.7551, 0.8342], ["Si", 0.351, 0.2654, 0.7976], ["N", 0.8192, 0.1665, 0.9592], ["O", 0.681, 0.143, 0.7921], ["N", 0.2078, 0.3378, 0.8706], ["Si", 0.9929, 0.8461, 0.9479], ["Si", 0.4948, 0.3402, 0.9495], ["Al", 0.6381, 0.148, 0.942], ["N", 0.825, 0.2325, 0.6318], ["Al", 0.3812, 0.4018, 0.8519], ["Si", 0.2541, 0.2425, 0.6955], ["Si", 0.1117, 0.3989, 0.8871], ["N", 0.7552, 0.4092, 0.7727], ["N", 0.5688, 0.8445, 0.6773], ["Al", 0.0527, 0.4681, 0.7712], ["Al", 0.4938, 0.0851, 0.7927], ["N", 0.4878, 0.9676, 0.9555], ["O", 0.4997, 0.0348, 0.6311], ["Si", 0.2347, 0.7607, 0.8007], ["Si", 0.4607, 0.2941, 0.6472], ["O", 0.8716, 0.9799, 0.777], ["O", 0.1102, 0.1439, 0.6776], ["Si", 0.5333, 0.223, 0.8428], ["Al", 0.6557, 0.1577, 0.6528], ["O", 0.0447, 0.1414, 0.7325], ["O", 0.0857, 0.5406, 0.7321], ["N", 0.284, 0.64, 0.6867], ["N", 0.3547, 0.6608, 0.9622], ["N", 0.5216, 0.4437, 0.9196], ["Si", 0.8876, 0.5725, 0.7007], ["N", 0.5027, 0.3306, 0.8635], ["Si", 0.519, 0.9999, 0.8837], ["N", 0.7836, 0.9475, 0.7164], ["Al", 0.1574, 0.4767, 0.7043], ["N", 0.185, 0.8064, 0.6316], ["O", 0.7093, 0.3005, 0.8362], ["Si", 0.8522, 0.8599, 0.6395], ["Al", 0.3214, 0.984, 0.6443], ["Al", 0.3127, 0.9103, 0.936], ["Si", 0.4368, 0.7466, 0.7024], ["N", 0.5204, 0.1466, 0.7523], ["Si", 0.8732, 0.7512, 0.8858], ["Al", 0.9274, 0.5602, 0.8711], ["N", 0.0154, 0.7602, 0.8705], ["N", 0.0498, 0.5186, 0.6341], ["Al", 0.6597, 0.6185, 0.9412], ["N", 0.182, 0.4163, 0.77], ["Al", 0.4279, 0.5492, 0.9071], ["Si", 0.5939, 0.4644, 0.8852], ["N", 0.3143, 0.1552, 0.6312], ["O", 0.6849, 0.8698, 0.9663], ["Si", 0.986, 0.3444, 0.6474], ["Al", 0.2884, 0.5002, 0.7997], ["Al", 0.8335, 0.0089, 0.9496], ["N", 0.9295, 0.5806, 0.8306], ["Si", 0.8121, 0.1455, 0.8915], ["O", 0.79, 0.9937, 0.9133], ["O", 0.8342, 0.708, 0.961], ["N", 0.7711, 0.5649, 0.889], ["Al", 0.4055, 0.9405, 0.7456], ["Al", 0.2781, 0.9482, 0.8634], ["Si", 0.6864, 0.5744, 0.6498], ["Al", 0.2044, 0.5196, 0.9474], ["N", 0.2262, 0.859, 0.733], ["N", 0.5035, 0.8906, 0.724], ["Al", 0.873, 0.0689, 0.7474], ["Si", 0.6519, 0.9775, 0.703], ["N", 0.1036, 0.6661, 0.7769], ["Si", 0.7101, 0.2427, 0.761], ["Al", 0.6872, 0.7739, 0.6942], ["Si", 0.5457, 0.7466, 0.647], ["Al", 0.8166, 0.4311, 0.809], ["N", 0.9977, 0.9926, 0.6269], ["O", 0.5015, 0.5488, 0.8743], ["O", 0.056, 0.9141, 0.7032], ["N", 0.9486, 0.369, 0.8071], ["N", 0.0038, 0.0082, 0.9601], ["Al", 0.809, 0.2097, 0.8248], ["Si", 0.139, 0.0004, 0.8231], ["Al", 0.4622, 0.4924, 0.7], ["N", 0.0442, 0.4847, 0.8702], ["Si", 0.8255, 0.8455, 0.7968], ["O", 0.248, 0.5089, 0.9115], ["Si", 0.6694, 0.8377, 0.8971], ["N", 0.7977, 0.393, 0.7076], ["Si", 0.6481, 0.3745, 0.6933], ["N", 0.1278, 0.3043, 0.9577], ["N", 0.8221, 0.1145, 0.8561], ["Al", 0.5144, 0.8076, 0.9503], ["N", 0.8458, 0.6927, 0.6318], ["N", 0.2671, 0.3853, 0.7121], ["N", 0.6951, 0.8359, 0.6273], ["N", 0.5787, 0.6259, 0.6654], ["N", 0.6108, 0.287, 0.958], ["N", 0.9238, 0.6569, 0.7321], ["O", 0.5543, 0.4969, 0.9682], ["N", 0.456, 0.2049, 0.8108], ["N", 0.3918, 0.6906, 0.6301], ["Si", 0.8449, 0.27, 0.7052], ["Al", 0.1678, 0.1636, 0.8794], ["Si", 0.1633, 0.1719, 0.9473], ["N", 0.477, 0.0554, 0.8532], ["N", 0.6594, 0.1354, 0.9035], ["O", 0.8479, 0.8667, 0.6737], ["N", 0.249, 0.6286, 0.8172], ["Si", 0.9707, 0.3042, 0.9451], ["N", 0.9681, 0.2739, 0.9087], ["Al", 0.2389, 0.6663, 0.6497], ["N", 0.1937, 0.0549, 0.8566], ["N", 0.1914, 0.8575, 0.8255], ["N", 0.5767, 0.7162, 0.9232], ["O", 0.1881, 0.127, 0.8018], ["Al", 0.795, 0.5808, 0.7599], ["O", 0.7047, 0.8438, 0.8167], ["N", 0.9676, 0.8689, 0.8177], ["Al", 0.0686, 0.5123, 0.8317], ["N", 0.571, 0.2598, 0.6657], ["O", 0.9335, 0.8268, 0.9167], ["Al", 0.0073, 0.6733, 0.645], ["O", 0.0219, 0.6509, 0.6805], ["N", 0.3044, 0.1418, 0.7138], ["O", 0.3753, 0.341, 0.6702], ["O", 0.7726, 0.6959, 0.7806], ["Al", 0.9688, 0.0057, 0.7015], ["O", 0.3013, 0.956, 0.6795], ["N", 0.7127, 0.1316, 0.6878], ["O", 0.5197, 0.6599, 0.7158], ["N", 0.5745, 0.8808, 0.8763], ["N", 0.371, 0.4104, 0.8149], ["Al", 0.7219, 0.9162, 0.8492], ["N", 0.3507, 0.9276, 0.899]]}, "definitions": "The barrier for holes is the channel's valence edge less the insulator's, and that for electrons is the insulator's conduction edge less the channel's. By our own rule, the glass's valence edge passes over one filled level for every 20 anions, which in oxides usually puts it 0.2 to 0.7 eV under the highest, and with nitrogen can put it further. Its conduction edge passes over up to as many empty levels that are spread over fewer than ten atoms.", "run_times": ["r²SCAN and HSE06 on the channel's crystal (4 atoms): 11 s on 16 vCPUs (Intel Xeon).", "melt, quench and vibrations of the glass with PET-MAD, 6 runs (133 atoms): 2,702 to 4,675 s each on 4 vCPUs (AMD EPYC).", "r²SCAN relaxation of the glass in the DFT code, 6 runs (133 atoms): 99 to 335 s each on 16 vCPUs (AMD EPYC, Intel Xeon).", "levels of the glass in the DFT code, once with HSE06 and twice with dielectric-dependent PBE0, 6 runs (133 atoms): 157 to 650 s each on 16 vCPUs (AMD EPYC, Intel Xeon).", "melt and quench of the insulator on the channel with PET-MAD, 10 runs (317 atoms): 841 to 2,036 s each on 16 vCPUs (AMD EPYC).", "r²SCAN relaxation of the stack in the DFT code, 10 runs (407 atoms): 365 to 685 s each on 16 vCPUs (AMD EPYC, Intel Xeon)."]}